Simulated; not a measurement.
{"property": "core-level binding energies and their shifts (XPS)", "surface": "α-cristobalite SiO₂(101) with 4.9 single silanols per nm²", "species": "TiF4 (titanium tetrafluoride), adsorbed whole. Its Ti is bonded to 2 O of the surface. It accepts 2 hydrogen bonds.", "structure_from": "r²SCAN+rVV10 in our DFT code relaxed it, after a search with a learned potential. It's the lowest structure found in which the adsorbate stays whole, and its reactions, which may lead lower, weren't searched for. In that functional it lies at -1.09 eV from the clean slab and the free adsorbate.", "series": ["Core levels after adsorption of compounds of Ti on α-cristobalite SiO₂(101) with 4.9 single silanols per nm², changing the ligands", "Core levels after adsorption of the compounds MF4 on α-cristobalite SiO₂(101) with 4.9 single silanols per nm², changing the central atom M", "Core levels after adsorption of TiF4 on hydroxylated crystalline oxides, changing the oxide", "Core levels after adsorption of TiF4 on hydroxylated SiO₂, changing its form and face", "Core levels after adsorption of TiF4 on the metals, nitrides and oxides that meet in selective deposition, changing the surface"], "slab": "The slab was cut from the bulk crystal, with two sheets of tetrahedra. Its lowest layers are held at the bulk's places, and their cut bonds are capped with H. Its top was annealed with the learned potential PET-MAD-S 1.6, and r²SCAN+rVV10 then chose among several forms. Here its cell has 64 O, 32 Si, 16 H, Ti and 4 F in all, on 1.63 nm², which makes 0.61 of the added species per nm².", "definition": "A binding energy is the energy that takes one electron out of that atom's core shell, with the other electrons relaxed and the nuclei held, as in the main line of an X-ray photoelectron spectrum (XPS). It counts from the clean face's vacuum level, with the substrate's own lines held where they are on the clean face, as spectra are aligned in practice. A measured spectrum counts from the sample's Fermi level, and so lies several eV lower, so it's the distances between the lines here, the substrate's included, that compare with one. A shift is this line less the other, so that a positive one is a higher binding energy. Its initial-state part is the change in the depth of the shell's Kohn–Sham level without a hole, and its final-state part is the rest, which is negative where the hole is better screened. Satellites, multiplets and vibrations are left out.", "method": "Plane-wave PAW DFT in VASP 6.6.1, in r²SCAN, HSE06 and PBEsol, all on that one structure, with a cutoff of 450 eV, real-space projectors, Gaussian smearing of 0.05 eV, the Γ point, and the Coulomb kernel cut off across the vacuum. The PAW files are O, Si_GW, H, Ti_sv and F. Each energy is the difference of two self-consistent total energies, with and without the hole (ΔSCF). The hole is spherical and has no spin, and the rest of the core is frozen. The runs have no spin. The electron leaves the slab. Our own classical correction turns the thin slab, with a hole in every cell, into a thick solid with one hole. It treats the hole as a charge in a layered dielectric (after Komsa and Pasquarello, Phys. Rev. Lett. 110, 095505, 2013), whose permittivity is the slab's own answer to a field in r²SCAN. With a hole the bands' fillings are held, with few or no empty bands, so VASP's warnings of too few bands and of their order are expected. The energy is minimised until a step gains under 3 meV, or for at most 16 steps (twice, if those still gain over 30), in PBEsol from the ground state's orbitals, and then in each other functional from the last one's. That aims at the state which grows out of the ground state, though where the hole pulls an empty level down, electrons can drift into it. Charges are Bader's, from critic2, and count the hole's own. They're only a rough guide to a shift, since a hole makes its atom's basin swell, and the border between two atoms of one element moves easily. So a species' gain of Bader electrons overstates what the hole draws from the slab, most of all where its atom is bonded to the surface. A bond here is a distance within about 0.4 Å of the sum of two covalent radii.", "scale": "The calculation gives only differences, so each functional is made to match one measured line of each element, which no shift depends on: Ti 2p3/2 at 453.8 eV from the Fermi level in titanium (as given by the X-Ray Data Booklet), with HSE06 made to match r²SCAN on TiCl4 gas instead; F 1s at 694.31 eV in HF gas (as given by Beach, 1985); O 1s at 539.9 eV in H2O gas (as given by Ozaki et al., 2016); Si 2p3/2 at 107.1 eV in SiH4 gas (our estimate from the 107.3 eV that Ozaki et al., 2016 give for Si 2p, which we take for the doublet's centre). ", "known_errors": "Our lab check was on OH, water and small molecules on oxides, half of them on TiO₂. r²SCAN missed 14 measured shifts between two lines of one element in one sample by 0.30 eV on average, or 11% of their mean size (HSE06 by 0.31 eV and PBEsol by 0.29 eV), and by 1.1 at most, and had the right sign in 14 of the 14 of 0.2 eV or more. It missed 4 distances between lines of unlike elements by 0.34 eV on average, or 0.16% (HSE06 by 0.26 eV and PBEsol by 0.53 eV), and by 0.5 at most. That met our own marks. It had no case like this one, with such a species on this sort of substrate, so these values' errors may be larger. A transition metal's own line in a compound is less sure: r²SCAN missed 6 measured shifts of Ti, Cr, Fe and Co between gases by 0.45 eV on average, or 18% (HSE06 by 0.30 eV). The scale of Ti is set in a metallic crystal, and carries over to other materials less well. On such scales r²SCAN's binding energies of gases were off from measurements by -0.1 to +0.1 eV for Sn, -1.2 to -0.3 eV for Ti, -1.1 to -0.3 eV for Cr, +0.3 to +0.4 eV for Fe and +0.2 to +0.9 eV for Co (at most 0.3%), and no other element was tested. A distance between such a line and another element's has that error too, and shifts between like compounds should be surer. On the molecules by which we chose the PAW files, r²SCAN's shifts differed on average from those of all-electron PySCF, whose whole core relaxes, by 0.09 eV for Ti (3%; 3 molecules; 0.10 eV in the final-state part alone), 0.03 eV for F (3%; 8 molecules; 0.01 eV in the final-state part alone), 0.03 eV for O (2%; 8 molecules; 0.05 eV in the final-state part alone) and 0.18 eV for Si (7%; 6 molecules; 0.11 eV in the final-state part alone). In tests on a few insulators and semiconductors, a line moved by 0.03 eV on average and 0.16 at most with the holes twice as far apart, at the same coverage (21 holes, in PBEsol); by 0.03 eV on average and 0.10 at most with a thicker slab (9 holes, in PBEsol); by 0.01 eV on average and 0.08 at most with a finer k-mesh (15 holes, in PBEsol); by 0.03 eV on average and 0.13 at most with a cutoff of 600 eV and exact projectors (9 holes, in r²SCAN). Between our thin slabs of one compound, the distance of the substrate's own lines from each other varies by up to about 0.4 eV (0.7 in SrTiO₃). No shift of a surface species from a free molecule was checked against measurements, and such a one also has the error of the face's vacuum level. The lines are for this coverage, and include the field of the species in the other cells. In three PBEsol tests outside metals, a quarter of the coverage moved a line by 0.14 to 0.37 eV, or 14 to 27% of the species' change to the vacuum level. A line also depends on its structure: bonds 0.02 Å shorter moved one molecule's Hf 4f by 0.22 eV.", "substrate": {"about": "Its own lines are of a hole on one atom near the clean slab's middle, which is only 4 Å under its outermost atoms, moved by their initial-state shifts to the mean of that element's atoms there.", "binding_energy_eV": {"Si 2p3/2": {"r²SCAN": 108.64, "HSE06": 108.69, "PBEsol": 108.4}, "O 1s": {"r²SCAN": 537.97, "HSE06": 537.95, "PBEsol": 537.94}}, "electronic_permittivity_in_the_slab's_middle_in_r²SCAN": 2.2, "change_of_the_vacuum_level_from_the_clean_face's_in_r²SCAN_eV": 0.44}, "lines": [{"line": "Ti 2p3/2", "atom": "Ti1", "which_is": "Ti in TiF4, bonded to 4 F, and to 2 O of the surface", "atoms_like_it_with_itself": 1, "bond_lengths_ang": {"F": [1.75, 1.76, 1.81, 1.83], "surface O": [2.3, 2.33]}, "height_over_the_clean_face's_outermost_heavy_atom_ang": 1.4, "rerun": "So r²SCAN and HSE06 were run again from r²SCAN's own ground state, which stops sooner, with less of that transfer, and those are the values here. Where a transfer is real, the first value may be the better one. PBEsol's correction for the images takes the new dipole too. At first r²SCAN gave 465.62 eV.", "doubt": "Its energy was slow to settle, probably as electrons drifted into a level that the hole pulls down. So every functional's value may include some or all of that transfer, and a measured line may be split, or lie higher. ", "binding_energy_eV": {"r²SCAN": 465.91, "HSE06": 466.26, "PBEsol": 465.39}, "shifts": [{"from": "free TiF4's Ti bonded to 4 F", "eV": {"r²SCAN": -1.46, "HSE06": -1.38, "PBEsol": -1.55}, "initial-state_part_in_r²SCAN_eV": -0.08, "final-state_part_in_r²SCAN_eV": -1.38}], "in_r²SCAN": {"bader_charge_without_and_with_the_hole_e": [2.44, 2.29], "species'_gain_of_bader_electrons_with_the_hole": 0.37, "correction_for_the_hole's_images_already_included_eV": 2.17}}, {"line": "F 1s", "atom": "F2", "which_is": "F in TiF4, bonded to Ti", "atoms_like_it_with_itself": 4, "bond_lengths_ang": {"Ti": [1.81]}, "hydrogen_bonds": ["accepted from O, 1.73 Å from the H"], "height_over_the_clean_face's_outermost_heavy_atom_ang": 0.7, "binding_energy_eV": {"r²SCAN": 690.93, "HSE06": 690.92, "PBEsol": 690.9}, "shifts": [{"from": "free TiF4's F bonded to Ti", "eV": {"r²SCAN": -1.89, "HSE06": -1.94, "PBEsol": -1.91}, "initial-state_part_in_r²SCAN_eV": -0.93, "final-state_part_in_r²SCAN_eV": -0.96}], "in_r²SCAN": {"bader_charge_without_and_with_the_hole_e": [-0.67, 0.03], "species'_gain_of_bader_electrons_with_the_hole": 0.12, "range_of_the_like_atoms'_initial-state_shifts_from_this_one_eV": [-0.01, 0.2], "correction_for_the_hole's_images_already_included_eV": 2.16}}, {"line": "O 1s", "atom": "O3", "which_is": "surface O bonded to H and Si, and to Ti of the species", "atoms_like_it_with_itself": 2, "bond_lengths_ang": {"H": [0.96], "Si": [1.65], "species Ti": [2.33]}, "height_over_the_clean_face's_outermost_heavy_atom_ang": 0.1, "binding_energy_eV": {"r²SCAN": 539.49, "HSE06": 539.5, "PBEsol": 539.39}, "shifts": [{"from": "the substrate's own line", "eV": {"r²SCAN": 1.51, "HSE06": 1.55, "PBEsol": 1.45}, "initial-state_part_in_r²SCAN_eV": 1.01, "final-state_part_in_r²SCAN_eV": 0.5}], "in_r²SCAN": {"bader_charge_without_and_with_the_hole_e": [-1.45, -0.87], "range_of_the_like_atoms'_initial-state_shifts_from_this_one_eV": [0.0, 0.2], "correction_for_the_hole's_images_already_included_eV": 2.06}}], "agreement_of_the_functionals": {"shifts_whose_sign_they_agree_on": 3, "shifts_whose_sign_they_disagree_on": 0, "their_mean_span": "0.11 eV, or 7% of the shifts' mean size"}, "clean_face's_top_atoms'_binding_energies_in_r²SCAN_eV": ["O bonded to H and Si, 0.3 Å deep: 538.52", "O bonded to 2 Si, 1.3 Å deep: 538.13", "O bonded to 2 Si, 1.9 Å deep: 538.04", "O bonded to 2 Si, 2.9 Å deep: 537.98"], "structure": {"about": "In Å, with z along the outward normal. The atoms with lines are numbered, and the rest of the species and the slab's nearest atoms follow.", "cell_ang": [[12.857, 0.0, 0.0], [-2.052, 12.692, 0.0], [0.0, 0.0, 21.0]], "atoms": ["Ti1 0.00 0.00 0.00", "F2 0.32 -1.63 -0.72", "O3 1.84 0.52 -1.33", "F -0.32 1.78 -0.24", "F 1.28 0.03 1.20", "F -1.36 -0.37 1.03", "H 2.61 0.30 -0.80", "Si 2.11 1.14 -2.84", "H 1.58 -2.67 -1.28", "H -1.30 3.12 -0.88", "O -1.49 0.04 -1.75", "H -1.97 0.87 -1.59", "O 0.75 1.92 -3.18", "O 3.38 2.11 -2.76", "O 2.30 -0.05 -3.91", "O 2.26 -3.23 -1.70", "O -1.99 3.56 -1.39", "O -0.88 -1.96 -3.34", "Si -1.73 -0.61 -3.27"]}, "run_times": ["the ground state of a slab in VASP, in PBEsol and then r²SCAN and then HSE06, with its answer to a field (117 atoms): 1,933 s on 16 vCPUs (AMD EPYC).", "a core hole of a slab in VASP, in PBEsol and then r²SCAN and then HSE06, 3 runs (117 atoms): 701 to 1,326 s each on 16 vCPUs (AMD EPYC, Intel Xeon).", "a core hole of a slab in VASP, in r²SCAN and then HSE06 (117 atoms): 1,058 s on 16 vCPUs (AMD EPYC)."]}